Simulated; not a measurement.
{"formula": "BaNi2V2O8", "space_group": "R-3", "property": "altermagnetism and spin splitting", "method": {"name": "r²SCAN+U (U = 2.4 eV on Ni and 1 eV on V)", "program": "dft", "known_error": "Its classing of a given order agreed with a second analysis for all 137 antiferromagnets in our tests, so it is as sure as the calculated order and structure."}, "notes": ["The remaining notes are on the crystal's structure and ground state.", "In our tests on oxides of divalent Mn or Ni, the gap in r²SCAN with a U was mostly too narrow, by up to 1.8 eV.", "r²SCAN+U can choose the wrong magnetic order, or give one to a crystal that really has none."], "structure": {"cell": {"a": 5.021, "c": 22.643}, "sites": [["Ba", "3a", 0, 0, 0], ["Ni", "6c", 0, 0, 0.1694], ["V", "6c", 0, 0, 0.425], ["O", "6c", 0, 0, 0.3516], ["O", "18f", 0.0028, 0.3448, 0.781]], "relaxed_in": "r²SCAN+U (U = 2.4 eV on Ni and 1 eV on V)", "starting_structure": "a measured one from the Crystallography Open Database"}, "values": {"is_altermagnet": false, "largest_spin_moment_within_a_sphere_μB": 1.68}, "measured": ["Measured: ordered moment 1.55 μB (for Ni, at 8 K, by neutron diffraction, on a powder).", "Measured: ordered moment 1.55 μB (for Ni, 8 K, neutron powder diffraction)."], "ground_state": {"method": "r²SCAN+U", "program": "dft", "energy_above_hull_meV_per_atom": 0, "magnetic_order": "antiferromagnetic"}, "notes_on_the_results": {"notes": ["In the calculated order, spins are opposed in all of the Ni–Ni pairs at 2.90 Å. The real crystal's pattern can be another.", "It isn't an altermagnet, since an inversion takes one spin's atoms to the other's, which makes the two spins' bands the same at every k-point. None of the orders that were searched is one."]}}